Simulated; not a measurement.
{"formula": "MgCd2S3", "space_group": "Cmc2_1", "property": "surface energy and band edges", "of": {"face": "(3 1 0)", "termination": "MgCd2S3, with MgCd2S3 at 1.19 Å beneath it as cut"}, "method": {"name": "r²SCAN on a slab, with HSE06 for the band edges that are marked so", "program": "dft", "known_error": "In our tests on ten faces, ionisation energies were on average 0.4 eV off in HSE06 and 0.8 in r²SCAN, and up to 1.1 and 1.7 too low (MgO), and seven faces' affinities 0.3 and 0.4 eV off on average, and up to 0.9 and 1.2; the surface energy is untested."}, "notes": ["The band edges are the crystal's own, and leave out the face's states in the gap.", "The cut breaks 4.9 Cd–S (2.54 to 2.55 Å) and 2.4 Mg–S (2.44 Å) bonds per nm², for the two new faces together.", "The slab is bare and stoichiometric. A learned potential (PET-OMat) chose its cut and starting positions, from which r²SCAN relaxed it, with its middle held. A reconstruction may have been missed.", "The remaining notes are on the crystal's structure and ground state.", "The gap in r²SCAN is typically 20 to 30% too narrow, by our tests."], "values": {"surface_energy_J_per_m2": 0.5, "ionisation_energy_eV": 6.59, "electron_affinity_eV": 4.18, "ionisation_energy_hse06_eV": 6.97, "electron_affinity_hse06_eV": 4.03, "gap_at_face_eV": 2.15, "filled_surface_states_above_valence_top_eV": 0.25, "tensile_surface_stress_averaged_over_directions_N_per_m": -0.1, "outer_atoms_move_out_from_slab_middle_A": {"S": 0.14, "Cd": -0.55, "Mg": -0.49}}, "structure": {"cell": {"a": 12.341, "b": 7.125, "c": 6.669}, "sites": [["Mg", "4a", 0, 0.1645, 0], ["Cd", "8b", 0.1652, 0.3313, 0.4989], ["S", "4a", 0, 0.1559, 0.3675], ["S", "8b", 0.1617, 0.3289, 0.8817]], "relaxed_in": "r²SCAN", "starting_structure": "a calculated one from the Alexandria database", "slab": {"atoms": 60, "thickness_A": 17.8, "surface_cell": {"a": 6.67, "b": 12.34, "gamma": 90.0}}}, "ground_state": {"method": "r²SCAN", "program": "dft", "energy_above_hull_meV_per_atom": 8, "magnetic_order": "none"}, "run_times": {"this_property": ["The learned potential PET-OMat, first guess at the structure, which DFT may not use (12 atoms): 12 s on 4 vCPUs (Intel Xeon).", "The learned potential PET-OMat, screening and relaxations of candidate slabs, 3 runs (at most 128 atoms): from 28 s (1 face) to 7.8 min (12 faces) on 16 vCPUs (AMD EPYC), summing to 9.1 min.", "r²SCAN relaxation in a fixed cell (24 atoms, 9 k-points, cell with vacuum, 4 steps): 1.8 min on 4 vCPUs (AMD EPYC 7R43).", "r²SCAN relaxation in a fixed cell, 6 runs (cell with vacuum): from 17 s (24 atoms, 9 k-points, 4 steps) to 49 s (60 atoms, 6 k-points, 6 steps) on 16 vCPUs, summing to 2.8 min.", "r²SCAN relaxation in a fixed cell (36 atoms, 6 k-points, cell with vacuum, 4 steps): 4 s on one H100 GPU.", "r²SCAN single point, 12 runs: from 9 s (24 atoms, 4 k-points, cell with vacuum) to 80 s (36 atoms, 6 k-points, cell with vacuum) on 4 vCPUs, summing to 4.5 min.", "r²SCAN single point, 4 runs (cell with vacuum): from 13 s to 31 s (both of those: 36 atoms, 9 k-points) on 16 vCPUs, summing to 87 s.", "r²SCAN single point with band energies, 4 runs (cell with vacuum): from 28 s (36 atoms, 9 k-points, bands at 16 k-points) to 2.4 min (60 atoms, 6 k-points, bands at 14 k-points) on 16 vCPUs, summing to 5.2 min.", "r²SCAN single point with band energies, 2 runs (12 atoms, bands at 1 k-point): 13 s (3×3×3 k-mesh) and 19 s (36 k-points) on 4 vCPUs (Intel Xeon).", "HSE06 single point (12 atoms, 36 k-points): 14 s on 16 vCPUs (AMD EPYC).", "HSE06 single point, 4 runs (cell with vacuum): from 20 s to 51 s (both of those: 24 atoms, 4 k-points) on 16 vCPUs, summing to 2.4 min.", "Together these used 6.1 vCPU-hours and 4 s of an H100.", "These runs were for 4 cuts of its faces together."]}}